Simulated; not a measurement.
{"formula": "CaAl4S7", "space_group": "Pmn2_1", "property": "point defect", "of": {"defect": "Al on S's site", "site": ["S", "4b", 0.2448, 0.8176, 0.3543]}, "method": {"name": "r²SCAN supercell at one k-point, searched from several starting structures in PBEsol, corrected for its size, and set against HSE06's band edges", "program": "VASP 6.6.1, with our DFT code for the band edges and the permittivity, and pydefect 0.10.1 for the correction"}, "notes": ["The remaining notes are on the crystal's structure and ground state.", "The gap in r²SCAN is typically 20 to 30% too narrow, by our tests."], "caution": "Some of these results are doubtful; see the notes after them.", "values": {"host_band_gap_eV": 4.52, "stable_charges": [3, 1, -1, -2, -3], "further_charges_may_be_stable": true, "transition_levels": [{"charges": "+3/+1", "above_valence_band_eV": 1.92, "below_conduction_band_eV": 2.6}, {"charges": "+1/-1", "above_valence_band_eV": 2.81, "below_conduction_band_eV": 1.71}, {"charges": "-1/-2", "above_valence_band_eV": 3.98, "below_conduction_band_eV": 0.53}, {"charges": "-2/-3", "above_valence_band_eV": 4.12, "below_conduction_band_eV": 0.4}], "formation_energy_with_fermi_level_at_valence_band_top_eV": {"+3": -3.67, "+2": -1.12, "+1": 0.17, "0": 2.99, "-1": 5.8, "-2": 9.79, "-3": 13.9}, "formation_energy_with_fermi_level_in_mid_gap_eV": 2.43, "growth_for_these_energies": {"favours_the_defect": "most", "chemical_potentials_from_elements_at_0_K_eV": {"Al": 0.0, "S": -2.07}, "in_equilibrium_with": ["the phases into which the crystal would decompose, in its place", "elemental Al", "solid Al₂S₃ from the Materials Project"]}, "opposite_growth": {"chemical_potentials_from_elements_at_0_K_eV": {"Al": -3.11, "S": 0.0}, "in_equilibrium_with": ["the phases into which the crystal would decompose, in its place", "elemental S", "solid Al₂S₃ from the Materials Project"], "adds_to_formation_energy_eV": 5.18}, "unpaired_electrons": {"+3": 0, "+1": 0, "-1": 0, "-2": 1, "-3": 0}, "capture_of_a_carrier": {"charge_before": -1, "captures": "hole", "zero_phonon_line_eV": 2.81, "relaxation_energy_eV": 0.71, "mean_phonon_energy_meV": 32, "huang_rhys_factor": 21.9, "classical_barrier_to_nonradiative_capture_eV": 1.56, "emission_peak_if_radiative_eV": 2.1, "emission_width_at_300_K_eV": 0.48}}, "structure": {"cell": {"a": 15.119, "b": 6.263, "c": 6.065}, "sites": [["Ca", "2a", 0, 0.0793, 0], ["Al", "4b", 0.1203, 0.6522, 0.2228], ["Al", "4b", 0.2493, 0.8352, 0.7341], ["S", "2a", 0, 0.812, 0.3603], ["S", "4b", 0.1184, 0.7286, 0.8612], ["S", "4b", 0.1191, 0.3064, 0.3114], ["S", "4b", 0.2448, 0.8176, 0.3543]], "relaxed_in": "r²SCAN", "starting_structure": "a guess, made by putting other elements into another crystal's structure, and relaxing or resizing it with learned potentials"}, "ground_state": {"method": "r²SCAN", "program": "our DFT code", "energy_above_hull_meV_per_atom": 53, "magnetic_order": "none"}, "notes_on_the_results": {"notes": ["Charges from +3 to −3 were calculated, in a supercell of 96 atoms whose images lie 12.5 Å apart. There, at one mean-value k-point, away from Γ, VASP relaxed 23 defect structures with PBEsol, and then, with r²SCAN, the best at each charge that the defect held. A relaxation stops, often at its first step in the second functional, once it is predicted to gain under 4 meV more in the first or 8 meV in the second, and that gain is counted. One that runs out of steps may have up to 50 meV left. The size correction (after Kumagai and Oba) uses a static permittivity of 6.9 to 8.2 by axis. Of three sites it is on the one that is lowest at a charge of −3, by 1.32 and 1.99 eV in PBEsol. Its other charges were started only there, and on another site its levels may differ. Of the four sites that S has, only three were calculated.", "Aligned by the mean electrostatic potential, HSE06's valence-band top lies 0.45 eV below r²SCAN's, and its conduction-band bottom 0.16 eV above r²SCAN's, whose gap is 3.92 eV with the supercell's settings. Unless it is said below, a deep level stays put while those edges move, so its depth changes by that edge's shift.", "The level (+3/+1) takes more than one electron at once (negative U), and there the charge +2 lies 0.63 eV higher. The level (+1/−1) takes more than one electron at once, but there the charge 0 lies 0.00 eV higher, so near that a negative U isn't shown.", "At a charge of −3, it has 4 Al at 2.49 to 2.58 Å and 1 Ca at 3.15 Å, where S had 3 Al at 2.30 Å, and lies 0.9 Å off the site, and one Al atom has moved 1.2 Å towards the defect's site. At a charge of −2, with one unpaired electron and 40% of the atoms' spin on one Al, it has 4 Al at 2.51 to 2.61 Å and 1 Ca at 3.40 Å, where S had 3 Al at 2.30 Å, and lies 0.6 Å off the site, and one Al atom has moved 1.1 Å towards the defect's site. At a charge of −1, it has 1 S at 2.48 Å and 3 Al at 2.57 to 2.63 Å, where S had 3 Al at 2.30 Å, and lies 1.0 Å off the site, and one S atom has moved 0.8 Å towards the defect's site. At a charge of +1, it has 2 S at 2.32 to 2.42 Å and 3 Al at 2.64 to 2.71 Å, where S had 3 Al at 2.30 Å, and lies 0.8 Å off the site, and one Al atom has moved 1.5 Å off its site. At a charge of +3, it has 3 S at 2.38 Å and 1 Al at 2.60 Å, where S had 3 Al at 2.30 Å (of which 2 Al are now 3.10 to 3.43 Å away), and lies 1.1 Å off the site, and one S atom has moved 1.5 Å towards the defect's site.", "These energies put the crystal 53 meV per atom above its competing phases of other formulas, so it is taken as level with them, which narrows the chemical potentials' range or fixes them.", "At a charge of −1 the defect can capture a hole from the valence-band top, which frees 2.81 eV. The atoms then move, by 5.1 amu^½ Å in mass-weighted distance, and give 0.71 eV to phonons, so the emission peaks at 2.10 eV. Of that relaxation, 0.15 eV is the correction for the cell's size, mostly for the ions' polarisation beyond it. The motion and its forces are only those within the cell. By the forces that set off that motion, the phonons' mean energy is 32 meV, and so the Huang–Rhys factor is 22. That makes the band 0.36 eV wide at half its height in the cold, and 0.48 eV at 300 K. The two states' parabolas cross 1.6 eV up, which is the classical barrier to capture without light. Any error in HSE06's gap passes into these energies. This capture is at the level (0/−1), 2.81 eV above the valence-band top and 1.71 eV below the conduction-band bottom. That isn't among the levels above, since the state at a charge of 0 misses being stable by 0.00 eV where it comes nearest. In that state, with one unpaired electron and 48% of the atoms' spin on two Al, it has 1 S at 2.39 Å and 3 Al at 2.57 to 2.70 Å, where S had 3 Al at 2.30 Å, and lies 0.9 Å off the site, and one S atom has moved 1.0 Å towards the defect's site. Stiff modes rule the phonons' mean energy, so the Huang–Rhys factor is a lower bound. The hole is taken from its band's edge, though by this method it first traps itself in this crystal, by 0.45 eV, which would lower the zero-phonon line by as much. In our tests in GaN, this method's emission peaks were 0.15 to 0.9 eV too low.", "At a charge of +1 at least one starting structure didn't settle, or rearranged the whole cell, and is left out.", "With the Fermi level less than 1.22 eV above the valence-band top its energy is below zero, so it would form until it had pushed the Fermi level back. No growth is in equilibrium with so unstable a crystal. Its own atoms' chemical potentials are on average 0.05 eV higher than those that are used, and one element's may be many times that, which would shift the formation energies, but not the levels.", "The size correction reaches 1.6 eV, so the energy at a charge of −3 is less sure. The charge −2 is stable by only 0.06 eV, which is within this method's error, so it may not be stable at all. No charge more positive than +3 was calculated, though it may reach one, so a level may be missing, and the formation energy too high. Only the nearest neighbours are listed, so longer bonds may be left out. HSE06 often makes so wide a gap too narrow, by a few tenths of an eV or, in the widest, by over 2 eV, so levels may lie further from one edge or both than is given, and one just inside the true gap may be missed. The edges' error also passes into the formation energies of charged states, and of those with a shallow or localised carrier."], "on_the_method": {"known_error": "This sort of defect wasn't checked systematically, but donors' levels deeper than 0.1 eV were 0.4 eV from measured ones on average, and anion vacancies' 0.6 eV; formation energies were 0.5 eV off for Schottky and Frenkel pairs, nearly all in halides, and a like calculation of neutral oxygen vacancies was 0.8 eV off."}}, "run_times": {"this_property": ["Our DFT code, r²SCAN single point (24 atoms, 18 k-points): 22 s on 4 vCPUs (AMD EPYC).", "Our DFT code, HSE06 single point with band energies (24 atoms, 12 k-points, bands at 5 k-points): 2.7 min on 16 vCPUs (AMD EPYC).", "Our DFT code, r²SCAN single point with band energies (24 atoms, 36 k-points, bands at 4 k-points): 35 s on 4 vCPUs (AMD EPYC).", "Our DFT code, r²SCAN DFPT Γ-point phonons, permittivity and Born charges with their ground state (24 atoms, 18 k-points, further k-points of its own for the field's response): 76 s on 16 vCPUs (AMD EPYC).", "pydefect, finite-size charge corrections, 27 runs: 2 to 3 s each on 4 vCPUs (AMD EPYC), summing to 67 s.", "Its runs, timed or not, include those on the perfect crystal, and any on an element, but not those behind its hull of competing phases."]}}